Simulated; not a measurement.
{"formula": "ZnInVF6", "space_group": "C2", "property": "infrared spectrum", "method": {"name": "r²SCAN+U (U = 1 eV on V), from the harmonic vibrations at Γ and the Born charges, with those charges from Berry phases, and with the electronic permittivity in HSE06", "program": "dft", "known_error": "In our tests of r²SCAN on 200 measured infrared and Raman lines of 41 crystals, half of the frequencies were within 1.6% and nine in ten within 7%, soft ones worst, but no intensity was compared with a measurement; none of those tests was on a magnet."}, "notes": ["In our tests HSE06's electronic permittivity was 5% below the measured one in MnO, and 7 to 25% below PBEsol+U's in four oxides.", "By symmetry, the optical modes are 11A + 13B, seen in both Raman and infrared spectra.", "Only a few kinds of bond are examined in naming a mode's motion, so it may also stretch others.", "The lines are at their harmonic, transverse frequencies. Stability away from Γ wasn't calculated. Intensities are areas, averaged over directions and for a mole of the formula as it's written. A relative one has the largest as 100. Brackets give the direction of the field that is absorbed. Only the main shares of the kinetic energy are given.", "The remaining notes are on the crystal's structure and ground state.", "In our tests on five chlorides and bromides, the gap in r²SCAN with a U was up to 1.5 eV too narrow. We have tested no fluoride, whose gap may be several eV too narrow.", "r²SCAN+U can choose the wrong magnetic order, or give one to a crystal that really has none.", "With a U, an order of the d orbitals can distort a crystal far more than it really does."], "caution": "The crystal's structure or ground state is in some doubt; see the notes after the results.", "structure": {"cell": {"a": 5.393, "b": 9.181, "c": 5.9, "beta": 90.64}, "sites": [["Zn", "2a", 0, 0, 0], ["In", "2b", 0, 0.6768, 0.5], ["V", "2a", 0, 0.3373, 0], ["F", "4c", 0.1194, 0.1741, 0.1834], ["F", "4c", 0.182, 0.4732, 0.1853], ["F", "4c", 0.1958, 0.8531, 0.184]], "relaxed_in": "r²SCAN+U (U = 1 eV on V)", "starting_structure": "a calculated one from the Alexandria database"}, "values": {"infrared_active_lines": 24, "strongest_line_cm-1": 501, "its_intensity_km_per_mol": 507, "total_intensity_km_per_mol": 2683, "highest_polar_longitudinal_frequency_cm-1": 581, "lines": [{"frequency_cm-1": 46, "symmetry": "B (⊥ b)", "relative_intensity": 12, "raman_active": true, "kinetic_energy": "In 64%, F 24%"}, {"frequency_cm-1": 48, "symmetry": "A (∥ b)", "relative_intensity": 7, "raman_active": true, "kinetic_energy": "In 64%, F 20%"}, {"frequency_cm-1": 58, "symmetry": "B (⊥ b)", "relative_intensity": 23, "raman_active": true, "kinetic_energy": "In 64%, F 26%"}, {"frequency_cm-1": 98, "symmetry": "B (⊥ b)", "relative_intensity": 2, "raman_active": true, "kinetic_energy": "F 94%"}, {"frequency_cm-1": 105, "symmetry": "A (∥ b)", "relative_intensity": 2, "raman_active": true, "kinetic_energy": "F 93%"}, {"frequency_cm-1": 115, "symmetry": "B (⊥ b)", "relative_intensity": 0, "raman_active": true, "kinetic_energy": "F 56%, Zn 36%"}, {"frequency_cm-1": 150, "symmetry": "B (⊥ b)", "relative_intensity": 8, "raman_active": true, "kinetic_energy": "F 55%, Zn 25%, V 20%"}, {"frequency_cm-1": 162, "symmetry": "A (∥ b)", "relative_intensity": 0, "raman_active": true, "kinetic_energy": "F 100%"}, {"frequency_cm-1": 183, "symmetry": "B (⊥ b)", "relative_intensity": 16, "raman_active": true, "kinetic_energy": "F 79%, Zn 19%"}, {"frequency_cm-1": 193, "symmetry": "A (∥ b)", "relative_intensity": 15, "raman_active": true, "kinetic_energy": "F 74%, Zn 26%"}, {"frequency_cm-1": 196, "symmetry": "A (∥ b)", "relative_intensity": 2, "raman_active": true, "kinetic_energy": "F 96%", "motion": "stretches Zn–F"}, {"frequency_cm-1": 229, "symmetry": "B (⊥ b)", "relative_intensity": 23, "raman_active": true, "kinetic_energy": "F 74%, Zn 24%", "motion": "stretches Zn–F"}, {"frequency_cm-1": 244, "symmetry": "B (⊥ b)", "relative_intensity": 3, "raman_active": true, "kinetic_energy": "F 50%, V 31%, Zn 18%"}, {"frequency_cm-1": 254, "symmetry": "A (∥ b)", "relative_intensity": 2, "raman_active": true, "kinetic_energy": "F 50%, V 25%, Zn 25%"}, {"frequency_cm-1": 307, "symmetry": "A (∥ b)", "relative_intensity": 13, "raman_active": true, "kinetic_energy": "F 96%", "motion": "stretches V–F"}, {"frequency_cm-1": 323, "symmetry": "B (⊥ b)", "relative_intensity": 57, "raman_active": true, "kinetic_energy": "F 90%", "motion": "stretches V–F"}, {"frequency_cm-1": 331, "symmetry": "B (⊥ b)", "relative_intensity": 16, "raman_active": true, "kinetic_energy": "F 83%", "motion": "stretches Zn–F"}, {"frequency_cm-1": 368, "symmetry": "B (⊥ b)", "relative_intensity": 16, "raman_active": true, "kinetic_energy": "F 90%", "motion": "stretches Zn–F"}, {"frequency_cm-1": 375, "symmetry": "A (∥ b)", "relative_intensity": 61, "raman_active": true, "kinetic_energy": "F 81%", "motion": "stretches Zn–F"}, {"frequency_cm-1": 415, "symmetry": "A (∥ b)", "relative_intensity": 0, "raman_active": true, "kinetic_energy": "F 100%", "motion": "stretches Zn–F"}, {"frequency_cm-1": 460, "symmetry": "B (⊥ b)", "relative_intensity": 74, "raman_active": true, "kinetic_energy": "F 57%, V 41%", "motion": "stretches V–F"}, {"frequency_cm-1": 484, "symmetry": "A (∥ b)", "relative_intensity": 75, "raman_active": true, "kinetic_energy": "F 58%, V 41%", "motion": "stretches V–F"}, {"frequency_cm-1": 501, "symmetry": "B (⊥ b)", "relative_intensity": 100, "raman_active": true, "kinetic_energy": "F 55%, V 43%", "motion": "stretches V–F"}, {"frequency_cm-1": 502, "symmetry": "A (∥ b)", "relative_intensity": 0, "raman_active": true, "kinetic_energy": "F 100%", "motion": "stretches V–F"}]}, "ground_state": {"method": "r²SCAN+U", "program": "dft", "energy_above_hull_meV_per_atom": 49, "magnetic_order": "ferromagnetic", "kind_of_order_is_decided_in_this_method": false}, "notes_on_the_results": {"notes": ["The Born charges, as means over directions and each element's atoms, are 2.30 for Zn, 1.79 for In, 3.39 for V and −1.25 for F. A line's dipole needn't follow from the mean Born charges, since their principal values run from 1.50 to 2.33 for In and from −1.94 to −0.58 for F.", "The remaining notes are on the crystal's structure and ground state.", "The crystal's relaxation began in space group P312 with 9 atoms in the primitive cell, and didn't keep that symmetry.", "The magnetic order is undecided, since the lowest states are too close to rank with confidence.", "The gap depends on the order: in r²SCAN+U and on the same k-points, another state, with opposed spins and no net moment, has a gap that is 0.13 eV wider."]}, "run_times": {"this_property": ["r²SCAN+U finite-difference Γ-point phonons with their ground state (9 atoms, 90 k-points, spin-polarised): 10 min on 16 vCPUs (Intel Xeon).", "r²SCAN+U single point with Berry-phase polarisation, 7 runs (9 atoms, 180 k-points, spin-polarised): 77 to 93 s each on 4 vCPUs (Intel Xeon), summing to 9.5 min.", "r²SCAN+U single point with Berry-phase polarisation, 24 runs (9 atoms, 180 k-points, spin-polarised): 14 to 44 s each on 16 vCPUs, summing to 12 min.", "HSE06 single point (9 atoms, 32 k-points, spin-polarised): 2.7 min on 16 vCPUs (Intel Xeon).", "HSE06 DFPT permittivity and Born charges with their ground state (9 atoms, 32 k-points, further k-points of its own for the field's response, spin-polarised): 4.5 min on 16 vCPUs (Intel Xeon).", "Together these used 8.4 vCPU-hours."]}}